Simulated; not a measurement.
{"formula": "CaPd2O4", "space_group": "I4_1/a", "property": "relaxed structure and formation energy", "method": {"name": "r²SCAN", "program": "dft", "known_error": "On oxides and halides in our tests, it missed measured formation enthalpies by 0.07 eV per atom and volumes by 1% on average. Its competing phases and elements may have used any of our builds. Put on one zero, their energies agreed within 0.13 meV per atom in nine of ten, but about one magnetic run in fifty ended in another state."}, "notes": ["A learned potential took the relaxation's first steps, and DFT finished it. No distortion of lower symmetry was looked for, except any that an order of spins or orbitals brings, so the crystal may be unstable against one.", "The hull is built from a list of measured and predicted phases of these elements, in the same method. Most of those were relaxed by a learned potential and then loosely by DFT, which in a few left the potential's cell as it was.", "In our tests the cohesive energies of 22 transition metals missed by 0.4 eV per atom on average, and a compound carries its elements' errors in proportion.", "The states at the Fermi level are averaged over about 0.1 eV.", "The formation energy is relative to fcc Ca, fcc Pd (ferromagnetic in r²SCAN, unlike the real metal; the moments lower that metal by about 10 meV per Pd atom) and O₂ molecules.", "Our list of phases has no other structure of this formula, so none was compared.", "Without a U, r²SCAN can turn an insulating oxide or halide with moments into a metal.", "r²SCAN can give a metal moments that are too large, or that the real one lacks, and can choose the wrong order."], "structure": {"origin_choice": 2, "cell": {"a": 5.777, "c": 10.182}, "sites": [["Ca", "4a", 0, 0.25, 0.125], ["Pd", "8d", 0, 0, 0.5], ["O", "16f", 0.153, 0.0446, 0.3285]], "relaxed_in": "r²SCAN", "before_relaxation": {"source": "a calculated one from the Alexandria database", "space_group": "I4_1/a", "origin_choice": 2, "cell": {"a": 5.865, "c": 10.33}, "sites": [["Ca", "4a", 0, 0.25, 0.125], ["Pd", "8d", 0, 0, 0.5], ["O", "16f", 0.1559, 0.0446, 0.3293]]}}, "values": {"formation_energy_eV_per_atom": -1.314, "energy_above_hull_meV_per_atom": 90, "cohesive_energy_eV_per_atom": 4.41, "band_gap_eV": 0.0, "states_at_fermi_level_per_eV_per_atom": 0.52, "unenhanced_sommerfeld_coefficient_mJ_per_K2_per_mol_of_atoms": 1.23, "density_g_per_cm3": 6.19, "volume_Å3_per_atom": 12.14, "magnetic_order": "ferromagnetic", "kind_of_order_is_decided_in_this_method": true, "net_moment_μB_per_formula_unit": 1.39, "dimensions_of_bonding": 3, "is_polar": false, "nearest_neighbours_Å": {"Pd–O": 1.96, "Ca–O": 2.38}, "neighbours": {"Ca": "8 O (4 at 2.38 and 4 at 2.55 Å) [distorted CaO₈ triangular dodecahedron]", "Pd": "4 O (2 at 1.96 and 2 at 1.97 Å) and 2 Pd at 2.89 Å [PdO₄ square, angles 86 to 94°]", "O": "2 Pd at 1.96 and 1.97 Å (112° apart) and 2 Ca at 2.38 and 2.55 Å"}, "shortest_distances_of_other_pairs_Å": {"Ca–Pd": 3.47, "Ca–Ca": 3.85}, "lowest_mixture_of_other_formulas": [{"formula": "CaPdO3", "space_group": "P2_1/m", "share_of_atoms": 0.357, "formation_energy_eV_per_atom": -1.692, "structure_is_by_analogy": true}, {"formula": "CaPd3O6", "space_group": "Cmmm", "share_of_atoms": 0.357, "formation_energy_eV_per_atom": -1.16, "structure_is_from": "OQMD"}, {"formula": "CaPd3O4", "space_group": "Pm-3n", "share_of_atoms": 0.286, "formation_energy_eV_per_atom": -1.348, "structure_is_from": "the Materials Project"}], "energy_above_that_mixture_meV_per_atom": 90}, "notes_on_the_results": {"notes": ["Through its 8 O, Ca shares edges with 4 Ca and 4 Pd, and corners with 8 Pd. Through its 4 O, Pd shares edges with 2 Ca, and corners with 4 Ca and 4 Pd (Pd–O–Pd 112°).", "The relaxed crystal is itself among the listed phases, one built by analogy with a form of BaPd₂O₄."]}, "run_times": {"relaxation_and_ground_state": ["The learned potential PET-MAD, first guess at the structure, which DFT may not use (14 atoms): 11 s on 4 vCPUs (AMD EPYC).", "r²SCAN single point, 4 runs (14 atoms): from 4 s (5×5×5 k-mesh, light settings) to 8 s (128 k-points, spin-polarised, light settings) on 4 vCPUs (AMD EPYC), summing to 26 s.", "r²SCAN single point, 7 runs (spin-polarised): from 9 s (14 atoms, 5×5×5 k-mesh, light settings) to 20 s (28 atoms, 64 k-points, light settings) on 16 vCPUs (AMD EPYC), summing to 1.7 min.", "r²SCAN relaxation, 9 runs (spin-polarised): from 14 s (14 atoms, 245 k-points, 6 steps) to 4.9 min (28 atoms, 128 k-points, 6 steps) on 16 vCPUs, summing to 17 min.", "r²SCAN single point with band energies (14 atoms, 576 k-points, bands at 242 k-points, spin-polarised): 30 s on 16 vCPUs (AMD EPYC).", "Together these used 5.1 vCPU-hours."]}}